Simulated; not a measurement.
{"material": "amorphous Al₅₈Si₄₂ oxynitride with 50% N", "nominal_atomic_percent": {"Al": 24.49, "N": 28.89, "O": 28.89, "Si": 17.74}, "how_its_cells_were_made": "The learned potential PET-MAD-S 1.6 cooled 6 melts of about 99 atoms (starting temperature 3700 to 4200 K) at 81 to 93 K/ps, with its pressure corrected to DFT's, to 45% of their starting temperature, and then to 300 K in a few ps. VASP, in r²SCAN+rVV10 without spin, then relaxed each glass's atoms and volume at 0 K. Springs kept the hot anions from pairing. So fast a quench leaves more disorder than a real glass has, and the composition may really crystallise or unmix.", "cell": "Number 5 of 6. One cell's values scatter about the glass's.", "atoms_in_the_cell": {"Al": 25, "N": 29, "O": 30, "Si": 18}, "structure": {"method": "A learned potential's quench, last relaxed in r²SCAN+rVV10 by our DFT code.", "cubic_cell_side_angstrom": 10.391, "positions_angstrom": {"Al": [[5.86, 9.44, 5.65], [8.28, 1.68, 9.32], [3.16, 2.72, 4.68], [5.13, 0.45, 2.08], [10.11, 3.97, 2.7], [9.77, 0.1, 7.15], [9.86, 9.0, 9.33], [7.47, 2.44, 2.0], [3.87, 7.26, 5.27], [5.99, 7.81, 0.84], [1.04, 7.68, 6.24], [2.34, 9.83, 8.47], [5.9, 2.84, 4.47], [2.06, 0.32, 2.82], [6.99, 9.13, 8.19], [2.17, 5.21, 0.8], [9.86, 0.68, 1.81], [7.0, 6.09, 8.77], [8.23, 2.81, 6.83], [5.86, 3.42, 9.4], [2.3, 5.32, 6.37], [9.45, 4.1, 0.09], [2.25, 2.44, 7.82], [9.17, 6.8, 3.82], [0.08, 8.48, 1.66]], "N": [[4.74, 2.04, 8.82], [8.55, 1.22, 2.87], [0.81, 4.0, 1.1], [9.72, 7.91, 5.29], [3.12, 0.64, 7.17], [4.1, 9.06, 5.43], [2.21, 6.2, 2.41], [9.44, 0.3, 5.36], [2.7, 1.01, 4.36], [6.28, 9.54, 1.38], [9.27, 9.65, 0.63], [1.96, 4.19, 4.92], [2.58, 5.89, 9.48], [8.32, 6.21, 7.43], [6.11, 3.63, 0.97], [8.87, 8.93, 7.74], [6.52, 6.3, 1.9], [5.42, 5.1, 8.81], [3.47, 10.03, 9.9], [0.78, 6.09, 7.26], [2.11, 6.8, 5.08], [4.12, 1.82, 1.21], [4.71, 6.48, 3.82], [0.47, 9.69, 3.06], [4.18, 7.56, 1.05], [8.51, 4.06, 1.86], [9.51, 4.01, 6.24], [9.7, 2.16, 0.03], [2.16, 2.15, 9.6]], "O": [[6.53, 4.4, 4.0], [9.46, 7.26, 2.22], [3.86, 4.76, 1.39], [8.99, 1.5, 7.71], [5.88, 0.09, 7.15], [4.74, 2.32, 5.88], [7.34, 1.46, 0.54], [2.01, 8.14, 7.87], [6.6, 7.77, 9.41], [0.59, 10.19, 8.49], [7.44, 10.37, 9.3], [1.35, 9.45, 5.69], [6.79, 8.2, 6.56], [0.05, 2.78, 3.93], [10.38, 5.44, 3.77], [2.98, 4.09, 7.57], [0.14, 7.39, 9.61], [6.9, 10.11, 4.49], [1.63, 8.67, 0.85], [10.02, 4.47, 8.88], [7.34, 3.03, 8.45], [6.02, 1.76, 3.01], [1.14, 2.3, 6.49], [3.81, 6.25, 6.91], [1.19, 1.3, 1.59], [3.53, 9.86, 2.23], [7.54, 6.71, 4.4], [4.27, 3.37, 3.47], [7.41, 2.16, 5.34], [7.89, 5.27, 10.12]], "Si": [[0.44, 3.29, 5.41], [4.74, 1.29, 7.3], [9.7, 5.18, 7.48], [2.9, 10.26, 5.57], [4.63, 3.32, 1.81], [6.34, 5.97, 3.6], [0.94, 2.4, 0.34], [1.64, 5.7, 3.9], [7.57, 10.2, 0.58], [1.37, 6.82, 8.74], [3.85, 5.37, 8.37], [7.21, 4.95, 1.2], [3.65, 1.37, 10.04], [8.44, 7.7, 6.59], [3.91, 6.4, 2.28], [10.35, 9.5, 4.65], [8.09, 0.83, 4.43], [3.21, 8.94, 0.84]]}}, "density": {"method": "The volume that VASP's r²SCAN+rVV10 gave after the learned potential's quench.", "known_error": "It was 4% from the measured density (root mean square) in 45 oxide glasses and dense films.", "g_per_cm3": 3.06}, "thermal_conductivity": {"method": "Calculated by the harmonic theory of Allen and Feldman, in r²SCAN+rVV10 without spin, by our plane-wave PAW DFT code. That relaxed the cell's atoms again at its volume, to 0.003 eV/Å, and found its force constants by perturbation theory, at 500 eV and Γ. They were interpolated to 4×4×4 wavevectors, with the long-ranged forces of the Born charges. A mode's diffusivity sums its couplings to the others by the heat flux, and we gave that sum's delta function a Gaussian's standard deviation of 1.6 meV, which is four spacings of the lower half of the modes. The modes have Bose–Einstein statistics, and the structure is frozen at every temperature. Anharmonicity, the long free paths of sound waves, any electrons' heat and a film's interfaces are left out.", "known_error": "It usually reads low, and it failed its check on films. For about 55 bulk oxide glasses at room temperature, it gave a median 0.8 of the measured value, and 0.65 to 1.1 for eight in ten. About a quarter of those were measured as diffusivities, which we multiplied by our own heat capacities. For 19 oxide and nitride films the median was 0.8 too, but that range was 0.5 to 1.6, and it predicted the changes between one laboratory's films no better than assuming none. In–Zn and In–Ga–Zn oxides read 0.45 to 0.75, and no oxide of Hf or Zr could be checked. Other temperatures are nearly unchecked, and the cold values can be much lower still, as Si₃N₄'s was at 100 K.", "cautions": ["Some of these results are doubtful; see the notes after them."], "at_300_k_w_per_m_k": 1.37, "along_x_y_and_z_at_300_k_w_per_m_k": [1.41, 1.28, 1.44], "by_temperature_w_per_m_k": {"100 K": 0.511, "150 K": 0.823, "200 K": 1.06, "250 K": 1.24, "300 K": 1.37, "400 K": 1.55, "500 K": 1.65, "600 K": 1.72}, "notes_on_the_results": {"cautions": ["In this cell, halving or doubling the Gaussian changes the value at 100 K by 14%."]}}, "dielectric_response": {"method": "Perturbation theory in r²SCAN+rVV10 by our DFT code, on a shifted 2×2×2 mesh, with the ions' part from the harmonic modes at Γ. One soft mode can dominate that part in a cell.", "known_error": "These weren't themselves checked against measurements. In 356 oxide cells both constants were a median 2% above those of a method in VASP, whose static constant erred by about 25% against measured oxides. That one was 1.6 to 1.8 times too high for five of nine films with much La or Zr, and only 0.4 to 0.6 of the four highest measured constants, those of Nb₂O₅, SrTa₂O₆, LaLuO₃ and a bismuth borate.", "electronic_dielectric_constant": 3.4, "static_dielectric_constant": 8.82, "mean_born_charges_e": {"Al": 2.78, "N": -2.3, "O": -1.99, "Si": 3.16}}, "run_times": ["r²SCAN+rVV10 relaxation, perturbation theory with a field and Allen–Feldman sums in our DFT code (102 atoms): 358 s on 16 vCPUs (AMD EPYC)."]}